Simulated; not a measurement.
{"formula": "SrCa2GeN", "space_group": "P4/mmm", "property": "relaxed structure and formation energy", "method": {"name": "r²SCAN", "program": "dft", "known_error": "On compounds other than oxides and halides in our tests, it missed measured formation enthalpies by 0.06 eV per atom and volumes by 1.6% on average. Its competing phases and elements may have used any of our builds. Put on one zero, their energies agreed within 0.13 meV per atom in nine of ten, but about one magnetic run in fifty ended in another state."}, "notes": ["A learned potential took the relaxation's first steps, and DFT finished it. No distortion of lower symmetry was looked for, except any that an order of spins or orbitals brings, so the crystal may be unstable against one.", "The hull is built from a list of measured and predicted phases of these elements, in the same method. Most of those were relaxed by a learned potential and then loosely by DFT, which in a few left the potential's cell as it was.", "The states at the Fermi level are averaged over about 0.1 eV.", "The formation energy is relative to fcc Sr (ferromagnetic in r²SCAN, unlike the real metal; the moments lower that metal by about 8 meV per Sr atom), fcc Ca, diamond Ge and N₂ molecules.", "Our list of phases has no other structure of this formula, so none was compared."], "caution": "Some of these results are doubtful; see the notes after them.", "structure": {"cell": {"a": 4.799, "c": 5.174}, "sites": [["Sr", "1a", 0, 0, 0], ["Ca", "2e", 0, 0.5, 0.5], ["Ge", "1c", 0.5, 0.5, 0], ["N", "1b", 0, 0, 0.5]], "relaxed_in": "r²SCAN", "before_relaxation": {"source": "a calculated one from the Alexandria database", "space_group": "P4/mmm", "cell": {"a": 4.828, "c": 5.207}, "sites": [["Sr", "1a", 0, 0, 0], ["Ca", "2e", 0, 0.5, 0.5], ["Ge", "1c", 0.5, 0.5, 0], ["N", "1b", 0, 0, 0.5]]}}, "values": {"formation_energy_eV_per_atom": -0.783, "energy_above_hull_meV_per_atom": 56, "cohesive_energy_eV_per_atom": 3.71, "band_gap_eV": 0.0, "states_at_fermi_level_per_eV_per_atom": 0.59, "unenhanced_sommerfeld_coefficient_mJ_per_K2_per_mol_of_atoms": 1.4, "density_g_per_cm3": 3.55, "volume_Å3_per_atom": 23.83, "magnetic_order": "antiferromagnetic", "kind_of_order_is_decided_in_this_method": false, "net_moment_μB_per_formula_unit": 0.0, "dimensions_of_bonding": 3, "is_polar": false, "nearest_neighbours_Å": {"Ca–N": 2.4, "Sr–N": 2.59, "Sr–Ge": 3.39}, "neighbours": {"Sr": "2 N at 2.59 Å (180° apart) and 4 Ge at 3.39 Å", "Ca": "2 N at 2.40 Å (180° apart), 4 Ca at 3.39 Å, 4 Sr at 3.53 Å and 4 Ge at 3.53 Å", "Ge": "4 Sr at 3.39 Å and 8 Ca at 3.53 Å [cuboctahedron]", "N": "4 Ca at 2.40 Å and 2 Sr at 2.59 Å [NCa₄Sr₂ octahedron]"}, "lowest_mixture_of_other_formulas": [{"formula": "Ca3N2", "space_group": "Ia-3", "share_of_atoms": 0.5, "formation_energy_eV_per_atom": -0.953, "structure_is_from": "the Materials Project"}, {"formula": "SrCaGe", "space_group": "Pnma", "share_of_atoms": 0.3, "formation_energy_eV_per_atom": -0.728, "structure_is_from": "the Materials Project"}, {"formula": "SrGe", "space_group": "Cmcm", "share_of_atoms": 0.2, "formation_energy_eV_per_atom": -0.721, "structure_is_from": "the Materials Project"}], "energy_above_that_mixture_meV_per_atom": 56}, "notes_on_the_results": {"notes": ["The magnetic order is undecided, since the lowest states are too close to rank with confidence. DFT often gives a metal weak moments that the real one lacks, so this one's may not be real."]}, "run_times": {"relaxation_and_ground_state": ["The learned potential PET-MAD, first guess at the structure, which DFT may not use (5 atoms): 10 s on 4 vCPUs (Intel Xeon).", "r²SCAN single point, 11 runs: from 4 s (5 atoms, 256 k-points, light settings) to 25 s (5 atoms, 720 k-points, spin-polarised) on 4 vCPUs (AMD EPYC), summing to 2.6 min.", "r²SCAN single point, 2 runs (10 atoms, 384 k-points, spin-polarised): 9 to 12 s each on 16 vCPUs (AMD EPYC).", "r²SCAN relaxation (5 atoms, 320 k-points, spin-polarised, 4 steps): 21 s on 4 vCPUs (AMD EPYC).", "r²SCAN single point with band energies (10 atoms, 384 k-points, bands at 121 k-points, spin-polarised): 16 s on 16 vCPUs (AMD EPYC).", "Together these used 22 vCPU-minutes."]}}